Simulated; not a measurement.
{"formula": "Sr2Mg3Cu2", "space_group": "C2/m", "property": "plasma frequency and Fermi velocity", "method": {"name": "r²SCAN", "program": "The DFT code and BoltzTraP2 26.3.1", "known_error": "In our tests on 28 metals, its plasma frequencies missed the measured ones by 13% in the median and were mostly too high, most of all in the magnets Fe and FeSn, at 1.7 and 2.6 times the measured."}, "notes": ["BoltzTraP2 interpolated the bands from 2360 irreducible k-points. The sums over the Fermi surface are at 300 K, without spin–orbit coupling. The plasma frequency is Drude's, unscreened. All electrons are taken to have one mean free path λ, which isn't calculated. Correlations that make electrons heavier are left out."], "structure": {"cell": {"a": 11.353, "b": 4.404, "c": 8.01, "beta": 117.18}, "sites": [["Sr", "4i", 0.3623, 0, 0.2227], ["Mg", "2a", 0, 0, 0], ["Mg", "4i", 0.1468, 0, 0.4318], ["Cu", "4i", 0.364, 0, 0.7937]], "relaxed_in": "r²SCAN", "starting_structure": "a calculated one from the Alexandria database"}, "values": {"plasma_frequency_eV": 4.44, "rms_fermi_velocity_1e5_m_per_s": 6.41, "resistivity_times_mean_free_path_1e-16_ohm_m2": 17.2, "lowest_plasma_frequency_eV": 3.76, "highest_plasma_frequency_eV": 5.24, "resistivity_times_mean_free_path_along_best_axis_1e-16_ohm_m2": 13.4, "resistivity_times_mean_free_path_along_worst_axis_1e-16_ohm_m2": 22.1}, "ground_state": {"method": "r²SCAN", "program": "dft", "energy_above_hull_meV_per_atom": 45, "magnetic_order": "none"}, "notes_on_the_results": {"notes": ["The plasma frequency is 5.24 eV along b, 4.19 normal to the ab plane and 3.76 along a, with a root mean square of 4.44. On their own k-mesh, these sums have 0.47 states per eV and atom at the Fermi level.", "The resistivity times λ is 13.4 × 10⁻¹⁶ Ω m² along b, 18.5 at 8° from the normal to the ab plane and 22.1 at 8° from a, with a harmonic mean of 17.2."]}, "run_times": {"this_property": ["r²SCAN single point with band energies, 8 runs (7 atoms, 240 k-points): from 8 s (bands at 128 k-points) to 19 s (bands at 1,180 k-points) on 16 vCPUs (AMD EPYC), summing to 1.9 min.", "BoltzTraP2, band interpolation and Boltzmann transport, 4 runs (7 atoms, 5 bands): from 9 s (128 irreducible k-points) to 23 s (2,360 irreducible k-points) on 4 vCPUs (AMD EPYC), summing to 51 s.", "Together these used 33 vCPU-minutes."]}}